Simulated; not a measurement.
{"formula": "SmPdTl", "space_group": "P-62m", "property": "orbital make-up of the electronic states", "method": {"name": "r²SCAN, with Löwdin's projections of the states", "program": "our DFT code", "known_error": "In our tests on 61 crystals, our DFT code and VASP agreed within 0.05 eV on a centre and 1 point on a share nine times in ten, but another choice of orbitals often changes a share by 10 to 60% of itself, and typically moves a centre by 0.1 eV, or by 0.3 for an early metal's d and 0.7 for a metal's p."}, "notes": ["Our DFT code projects the states on free atoms' orbitals, made orthogonal by Löwdin's method, and our own script averages over energy, so counts and shares are approximate.", "A shell's centre is the mean energy of the middle 80% of its filled states, over all its element's atoms, and its marks are the means around their 10% and 90% points. Its count includes its share of the bonds, so a formally empty shell has one too.", "Energies are from the Fermi level, and states are counted down to −12 eV, or −17 for Sm 5d, Tl 6s and Tl 6p. A shell may have gaps between its marks, so its centre is a mean and needn't be a level. Weight in a distant band can pull a mark far out, and the centre too.", "Densities of states are of both spins, and are converged to about 5%, except beside narrow peaks and in dips. Those at the Fermi level are averaged over about 0.1 eV, so beside a steep edge they take in its tail.", "The rest of the states lies in shells that aren't named, such as most elements' outer s, or in no orbital, as between the atoms. Most metals' empty p shells aren't projected on, so their neighbours' counts and shares take in part of that weight.", "The d shell of Sm is wide enough to take in part of the neighbours' states, so its weight in the filled states and at the Fermi level can be too high.", "These states are calculated without spin–orbit coupling, which would split Tl 6p.", "The remaining notes are on the crystal's structure and ground state.", "Sm is calculated as trivalent, with its 4f electrons held in the core, so their moment and levels are left out. Its PAW file is pslibrary's, regenerated with an added f projector that was set by agreement with VASP.", "The ground state's values with spin–orbit coupling are our DFT code's without it, plus the changes that VASP finds in r²SCAN, since our DFT code can't add it with our PAW files that hold 4f electrons in the core."], "caution": "The crystal's structure or ground state is in some doubt; see the notes after the results.", "structure": {"cell": {"a": 7.872, "c": 3.838}, "sites": [["Sm", "3f", 0.4032, 0, 0], ["Pd", "1a", 0, 0, 0], ["Pd", "2d", "1/3", "2/3", 0.5], ["Tl", "3g", 0.7338, 0, 0.5]], "relaxed_in": "r²SCAN", "starting_structure": "a measured one from the Crystallography Open Database"}, "values": {"filled_shells": {"Sm 5d": {"electrons_per_atom": 2.1, "centre_eV": -2.24, "lower_mark_eV": -6.1, "upper_mark_eV": -0.2}, "Pd 4d": {"electrons_per_atom": 9.3, "centre_eV": -3.16, "lower_mark_eV": -3.8, "upper_mark_eV": -2.3}, "Tl 6s": {"electrons_per_atom": 1.3, "centre_eV": -6.94, "lower_mark_eV": -8.3, "upper_mark_eV": -2.8}, "Tl 6p": {"electrons_per_atom": 2.1, "centre_eV": -2.14, "lower_mark_eV": -5.0, "upper_mark_eV": -0.3}}, "states_at_the_fermi_level_per_eV_per_atom": 0.73, "mean_states_per_eV_per_atom_in_ranges_from_the_fermi_level": {"−1.5 to 0 eV": 0.52, "−0.3 to 0 eV": 0.71, "0 to 0.3 eV": 0.52, "0 to 1.5 eV": 0.47}, "shares_at_the_fermi_level_percent": {"Sm 5d": 43, "Tl 6p": 38, "Pd 4d": 9, "Tl 6s": 2, "the rest": 8}, "states_at_the_fermi_level_per_eV_per_atom_of_its_element": {"Sm 5d": 0.94, "Pd 4d": 0.2, "Tl 6s": 0.033, "Tl 6p": 0.83}}, "ground_state": {"method": "r²SCAN", "program": "our DFT code", "energy_above_hull_meV_per_atom": 0, "magnetic_order_without_4f_moments": "none"}, "notes_on_the_results": {"notes": ["Within 1.5 eV of the Fermi level the density of states, per eV and atom and averaged over about 0.1 eV, is highest (0.80) at −0.10 eV. It stays above half of that from −0.88 to +0.53 eV. Within 1.5 eV of the Fermi level it is lowest (0.25) at −1.45 eV.", "The remaining notes are on the crystal's structure and ground state.", "Learned potentials relaxed some other structures of this formula and put them higher, and DFT didn't calculate them, so one may still be lower."]}, "run_times": {"this_property": ["Our DFT code, r²SCAN single point with density of states (9 atoms, 225 k-points, 1,700-point k-mesh for the density of states): 18 s on 16 vCPUs (AMD EPYC)."]}}